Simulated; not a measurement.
{"formula": "Sc4SnGeC", "space_group": "Cmcm", "property": "relaxed structure and formation energy", "method": {"name": "r²SCAN", "program": "dft", "known_error": "On alloys and other crystals with few anions or none in our tests, it missed measured formation enthalpies by 0.05 eV per atom and volumes by 1.5% on average. Its competing phases and elements may have used any of our builds. Put on one zero, their energies agreed within 0.13 meV per atom in nine of ten, but about one magnetic run in fifty ended in another state."}, "notes": ["A learned potential took the relaxation's first steps, and DFT finished it. No distortion of lower symmetry was looked for, except any that an order of spins or orbitals brings, so the crystal may be unstable against one.", "The values with spin–orbit coupling rest on a further run, with no atom moved. All the others leave it out.", "The hull is built from a list of measured and predicted phases of these elements, in the same method. Most of those were relaxed by a learned potential and then loosely by DFT, which in a few left the potential's cell as it was.", "In our tests the cohesive energies of 22 transition metals missed by 0.4 eV per atom on average, and a compound carries its elements' errors in proportion.", "The states at the Fermi level are averaged over about 0.1 eV.", "A label such as Sc1 counts that element's sites, in the structure's order.", "Our list of phases has no other structure of this formula, so none was compared.", "r²SCAN puts grey tin, the reference for Sn, about 0.1 eV per atom too far below white tin, the metal (against the real difference in Mehl et al., arXiv:2010.07168). So a metal's formation energy can be about 0.1 eV too high for each Sn atom, as our fit to measured intermetallics also finds, with a wide scatter. That changes its energy above the hull only where elemental Sn is a competing phase."], "values": {"formation_energy_eV_per_atom": -0.856, "energy_above_hull_meV_per_atom": 40, "cohesive_energy_eV_per_atom": 5.27, "band_gap_eV": 0.0, "states_at_fermi_level_per_eV_per_atom": 0.07, "unenhanced_sommerfeld_coefficient_mJ_per_K2_per_mol_of_atoms": 0.17, "density_g_per_cm3": 4.53, "volume_Å3_per_atom": 20.08, "magnetic_order": "none", "formation_energy_with_spin_orbit_eV_per_atom": -0.857, "band_gap_with_spin_orbit_eV": 0.0, "states_at_fermi_level_with_spin_orbit_per_eV_per_atom": 0.07, "dimensions_of_bonding": 3, "is_polar": false, "nearest_neighbours_Å": {"Sc–C": 2.2, "Sc–Ge": 2.91, "Sc–Sn": 2.92}, "neighbours": {"Sc1": "1 C at 2.34 Å, 3 Ge (1 at 2.91 and 2 at 3.13 Å), 2 Sn at 3.12 Å and 4 Sc at 3.23 Å", "Sc2": "1 C at 2.30 Å, 3 Sn (1 at 2.92 and 2 at 3.11 Å), 2 Ge at 3.11 Å and 4 Sc at 3.15 Å", "Sc3": "2 C at 2.20 Å (180° apart), 2 Ge at 2.97 Å, 2 Sn at 3.04 Å and 8 Sc at 3.10 to 3.23 Å", "Sn": "9 Sc at 2.92 to 3.12 Å", "Ge": "9 Sc at 2.91 to 3.13 Å", "C": "6 Sc (4 at 2.20, 1 at 2.30 and 1 at 2.34 Å) [CSc₆ octahedron]"}, "lowest_mixture_of_other_formulas": [{"formula": "Sc3SnC", "space_group": "Pm-3m", "share_of_atoms": 0.714, "formation_energy_eV_per_atom": -0.898, "structure_is_from": "the Materials Project"}, {"formula": "ScGe", "space_group": "Cmcm", "share_of_atoms": 0.286, "formation_energy_eV_per_atom": -0.895, "structure_is_from": "the Materials Project"}], "energy_above_that_mixture_meV_per_atom": 40}, "structure": {"cell": {"a": 6.208, "b": 14.576, "c": 6.214}, "sites": [["Sc", "4c", 0, 0.087, 0.25], ["Sc", "4c", 0, 0.4052, 0.25], ["Sc", "8d", 0.25, 0.25, 0], ["Sn", "4c", 0, 0.6054, 0.25], ["Ge", "4c", 0, 0.8876, 0.25], ["C", "4c", 0, 0.2477, 0.25]], "relaxed_in": "r²SCAN", "before_relaxation": {"source": "a calculated one from the Alexandria database", "space_group": "Cmcm", "cell": {"a": 6.229, "b": 14.631, "c": 6.233}, "sites": [["Sc", "4c", 0, 0.0873, 0.25], ["Sc", "4c", 0, 0.4048, 0.25], ["Sc", "8d", 0.25, 0.25, 0], ["Sn", "4c", 0, 0.6053, 0.25], ["Ge", "4c", 0, 0.8876, 0.25], ["C", "4c", 0, 0.2474, 0.25]]}}, "notes_on_the_results": {"notes": ["The formation energy is relative to hcp Sc (ferromagnetic in r²SCAN, unlike the real metal; the moments lower that metal by about 40 meV per Sc atom), grey Sn, diamond Ge and graphite.", "No lower state came from starting with parallel spins.", "It has no gap, as the valence and conduction bands overlap, by at least 0.25 eV.", "With spin–orbit coupling it has no gap, as the valence and conduction bands overlap by at least 0.24 eV. Without it there is none, as they overlap by at least 0.25 eV. The two overlaps come from different k-points, so a change in them needn't all be the coupling's."]}, "run_times": {"relaxation_and_ground_state": ["The learned potential PET-MAD, first guess at the structure, which DFT may not use (14 atoms): 11 s on 4 vCPUs (AMD EPYC).", "r²SCAN single point, 4 runs (14 atoms): from 18 s (120 k-points, light settings) to 34 s (120 k-points, spin-polarised, light settings) on 4 vCPUs, summing to 95 s.", "r²SCAN single point (14 atoms, 320 k-points): 11 s on 16 vCPUs (AMD EPYC).", "r²SCAN relaxation (14 atoms, 144 k-points, 5 steps): 13 s on 16 vCPUs (AMD EPYC).", "r²SCAN single point with band energies, 4 runs (14 atoms, 160 k-points): from 12 s (bands at 43 k-points) to 1.7 min (bands at 483 k-points) on 16 vCPUs (AMD EPYC), summing to 2.5 min.", "r²SCAN single point with density of states (14 atoms, 72 k-points, 576-point k-mesh for the density of states): 12 s on 16 vCPUs (AMD EPYC).", "r²SCAN+SOC single point with density of states (14 atoms, 72 k-points, 576-point k-mesh for the density of states): 48 s on 16 vCPUs (AMD EPYC).", "r²SCAN+SOC single point with band energies (14 atoms, 72 k-points, bands at 12 k-points): 18 s on 16 vCPUs (AMD EPYC).", "Together these used 73 vCPU-minutes."]}}